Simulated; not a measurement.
{"material": "amorphous SiO₂/largely crystalline HfO₂ with an oxide layer of Ac, at 3.6×10¹⁴ cations/cm²", "family": "thinner and thicker dipole layers between amorphous silica and largely crystalline hafnia", "design": {"dopant": "Ac", "codopant": null, "share": 50, "cations": 4}, "added_cations_1e14_per_cm2": {"Ac": 3.63}, "method": "Learned potentials made this structure. NEP89 quenched the two films, and PET-MAD relaxed them, and then, with every mass set to 25 u, melted the middle of the stack at 5000 K, held it at 3200 K for 4.5 ps, cooled it to 1400 K in 9 ps and then to 100 K, and relaxed it. r²SCAN at 500 eV (PAW, Γ point, dipole correction) then relaxed it for up to 12 steps, towards 0.12 eV/Å. Atoms tagged 0 stayed where the potentials put them, and those tagged 2 moved as one body. The undoped stacks' and crystalline oxides' values were calculated beforehand in the DFT code, with the same PAW files. A threshold shift is the vacuum step of a blank, which is the same stack with a layer of HfO₂, less this stack's. The blank's layer has as many cations as this one. What HSE06 adds to the blank is taken from a blank with eight. No cell was tested for whether bonds still join the silica to the hafnia.", "check_against_measurements": "At this dose the method failed its check. With La, Al and Y, mean shifts from the blank were 0.165 V off, where predicting no shift gives 0.166, though the three came out in the measured order. From the stack with no layer, which wasn't the check's zero, they were 0.05 V off. The measured values were interpolated or scaled from other doses, and the other elements and quantities are unchecked at this one. No measured shift was compared for Ac.", "limits": "There is no silicon channel, gate metal or fixed charge, and the layer was put at the interface by hand. The potentials have no explicit long-range electrostatics. PET-MAD's energies favour large dipoles more than r²SCAN's do, so it probably exaggerates differences between layers. The slab's free faces can set its gap. The melt's height is fixed by an assumed volume for each oxide, which the added thickness mostly repeats.", "note": "This is one small glass. Its step scatters from glass to glass by 0.6 to 1.2 V, depending on the layer, so only the mean of many is a prediction. A state's shares are as the DFT code divides it among the atoms, and another division would give other shares.", "zero_of_the_shifts": "The blank only adds HfO₂ to HfO₂, which should shift nothing, yet its vacuum step lies 0.21 ± 0.05 V from that of the stack with no layer, for an unknown cause. So the zero of these shifts is unsure by about that much, and those from the blank were mostly more negative than the measured ones.", "threshold_shift_of_all_cells_V": {"mean": -0.321, "standard_error": 0.074, "cells": 128, "mean_from_the_stack_with_no_layer": -0.108}, "r2SCAN": {"vacuum_step_hafnia_less_silica_eV": -1.57, "slab_gap_eV": 3.86, "highest_filled_state_shares": {"Si": 0.01, "O": 0.88, "Hf": 0.01, "Ac": 0.1}, "lowest_empty_state_shares": {"Si": 0.0, "O": 0.39, "Hf": 0.61, "Ac": 0.0}, "threshold_shift_V": -0.365, "largest_force_left_eV_per_angstrom": 0.113, "dopants": {"Ac": {"effective_coordination_number": 5.09, "oxygen_bond_angstrom": 2.518, "share_of_its_oxygens_on_Si": 0.3, "share_of_its_oxygens_on_Hf": 0.7}}, "Si_O_Si_bridges": 45, "oxygens_on_one_Si": 6, "O_O_bonds": 0}, "structure_from_the_learned_potentials": {"cell_angstrom": [10.5, 10.5, 28.0], "elements": "Si O O O O Si Si O O O Si O Si O O Si Si O Si Si O O O O O O O Si O O Si O O O O O O O Si O Si Si O O Si O Si O O O O Si O O O O Si O O O Si O O Si O O Si O O Si Si Si O Hf Hf O O O O O O O O Hf O Hf O O O O O Hf O Hf O Hf O O O O O Hf Hf O O Hf Hf O O O O O Hf Hf O O O O Hf Hf O O O O Hf Hf O O O O Hf Hf O O Hf Hf O Hf Hf O O O Hf O O O Ac Ac Ac O O Ac O O", "tags": "0000010110110111001010101011001011000011011001010110110111100001101001002212221211111122212121211221211122121112221111221221121112222221122122111111111111", "positions_angstrom": [[2.89, 8.423, 5.666], [7.888, 6.806, 6.014], [8.286, 2.009, 6.993], [9.665, 8.575, 5.518], [4.387, 8.602, 5.091], [7.003, 2.104, 11.798], [6.776, 9.222, 8.548], [4.189, 3.54, 9.544], [0.048, 5.116, 12.674], [8.072, 8.752, 7.684], [8.511, 8.348, 13.35], [10.208, 3.698, 9.517], [1.938, 3.24, 6.733], [7.015, 10.166, 9.838], [10.107, 6.356, 10.466], [9.419, 5.099, 9.628], [1.843, 8.073, 8.207], [3.144, 2.26, 6.254], [9.338, 5.813, 11.836], [1.388, 6.0, 6.208], [6.34, 2.19, 10.337], [4.971, 0.527, 5.501], [2.867, 9.336, 12.071], [1.742, 9.541, 5.309], [6.502, 3.393, 12.637], [8.966, 5.626, 8.202], [8.433, 6.744, 12.784], [5.336, 4.511, 12.426], [0.643, 9.047, 7.666], [0.4, 2.81, 6.429], [0.837, 2.599, 9.212], [2.182, 4.626, 5.97], [3.947, 7.293, 10.567], [5.144, 3.936, 19.1], [7.006, 9.18, 5.256], [5.868, 2.868, 5.945], [1.496, 6.551, 7.739], [10.315, 5.756, 5.91], [2.653, 8.069, 11.15], [6.302, 7.759, 9.366], [8.16, 8.385, 6.089], [6.917, 9.758, 11.432], [6.39, 0.59, 12.275], [10.125, 0.452, 6.038], [8.85, 5.644, 6.579], [1.906, 2.314, 10.451], [0.329, 9.528, 6.128], [1.83, 8.312, 9.782], [4.987, 1.571, 8.005], [8.559, 1.985, 12.153], [1.844, 7.065, 12.225], [9.874, 1.693, 7.01], [9.938, 8.545, 13.972], [5.911, 8.52, 11.75], [2.157, 7.042, 5.231], [5.752, 5.76, 11.405], [5.541, 7.27, 10.73], [2.136, 4.814, 11.008], [8.344, 9.335, 12.043], [5.635, 9.435, 7.421], [4.702, 1.822, 6.412], [6.578, 3.609, 8.307], [3.113, 8.473, 7.283], [1.626, 5.454, 12.417], [7.28, 8.362, 14.374], [1.97, 3.516, 8.318], [3.058, 3.514, 10.714], [10.328, 1.296, 8.495], [8.047, 4.34, 6.115], [5.491, 2.708, 9.08], [7.188, 3.207, 6.837], [5.518, 9.542, 5.807], [3.434, 2.192, 21.082], [10.434, 0.722, 22.475], [1.852, 7.526, 17.462], [6.93, 2.192, 21.086], [5.179, 4.68, 22.851], [5.185, 7.121, 22.902], [3.921, 1.411, 18.041], [5.186, 9.929, 22.848], [8.973, 0.529, 18.078], [5.214, 9.098, 19.238], [0.271, 8.63, 17.067], [3.195, 10.247, 18.808], [2.27, 7.04, 15.546], [10.425, 4.376, 18.673], [10.431, 4.72, 20.894], [10.428, 7.443, 21.089], [10.439, 9.971, 20.89], [4.973, 7.0, 15.663], [1.686, 9.926, 22.846], [5.138, 7.856, 17.483], [3.431, 4.721, 20.896], [3.246, 4.785, 18.779], [10.432, 2.195, 21.088], [8.462, 2.256, 17.19], [3.691, 6.662, 18.342], [3.432, 7.441, 21.092], [8.68, 4.68, 22.85], [8.622, 8.805, 19.266], [6.936, 7.439, 21.083], [9.24, 2.397, 14.02], [7.261, 4.977, 18.796], [8.778, 4.159, 14.658], [1.686, 1.868, 22.898], [3.435, 0.722, 22.473], [5.274, 2.691, 17.321], [8.678, 7.124, 22.909], [9.012, 5.704, 18.247], [0.47, 1.597, 14.465], [8.626, 3.347, 19.238], [3.438, 9.966, 20.891], [6.932, 5.973, 22.478], [8.68, 3.31, 21.377], [6.531, 6.509, 17.823], [3.365, 9.012, 17.249], [7.04, 3.873, 17.069], [5.057, 2.131, 15.503], [6.931, 0.724, 22.477], [8.682, 8.56, 21.374], [3.211, 0.149, 14.972], [1.68, 4.676, 22.85], [8.686, 9.932, 22.842], [1.381, 5.666, 18.047], [3.614, 5.586, 15.2], [1.681, 8.557, 21.374], [1.702, 8.679, 19.288], [1.434, 0.536, 18.175], [3.624, 4.202, 16.761], [5.18, 1.873, 22.904], [5.181, 3.312, 21.376], [5.185, 8.558, 21.375], [1.676, 7.118, 22.904], [6.932, 9.969, 20.893], [10.427, 5.972, 22.48], [7.112, 10.064, 18.713], [1.764, 3.479, 19.276], [1.683, 3.31, 21.374], [3.429, 5.971, 22.482], [2.407, 4.952, 13.733], [8.68, 1.872, 22.904], [6.933, 4.717, 20.895], [10.411, 9.741, 18.656], [6.669, 1.462, 18.091], [5.199, 5.145, 13.917], [6.411, 9.386, 16.959], [5.594, 10.475, 14.821], [1.648, 9.126, 14.1], [7.358, 5.923, 15.248], [10.298, 3.081, 17.141], [8.092, 1.487, 15.37], [2.077, 1.893, 16.128], [8.399, 4.81, 10.914], [4.063, 3.558, 12.011]]}, "structure_after_r2SCAN": {"cell_angstrom": [10.5, 10.5, 28.0], "elements": "Si O O O O Si Si O O O Si O Si O O Si Si O Si Si O O O O O O O Si O O Si O O O O O O O Si O Si Si O O Si O Si O O O O Si O O O O Si O O O Si O O Si O O Si O O Si Si Si O Hf Hf O O O O O O O O Hf O Hf O O O O O Hf O Hf O Hf O O O O O Hf Hf O O Hf Hf O O O O O Hf Hf O O O O Hf Hf O O O O Hf Hf O O O O Hf Hf O O Hf Hf O Hf Hf O O O Hf O O O Ac Ac Ac O O Ac O O", "tags": "0000010110110111001010101011001011000011011001010110110111100001101001002212221211111122212121211221211122121112221111221221121112222221122122111111111111", "positions_angstrom": [[2.89, 8.423, 5.666], [7.888, 6.806, 6.014], [8.286, 2.009, 6.993], [9.665, 8.575, 5.518], [4.387, 8.602, 5.091], [7.038, 2.198, 11.764], [6.776, 9.222, 8.548], [4.178, 3.555, 9.554], [0.148, 5.272, 12.657], [8.072, 8.752, 7.684], [8.701, 8.679, 13.163], [10.202, 3.722, 9.521], [1.938, 3.24, 6.733], [6.909, 10.251, 9.769], [10.211, 6.43, 10.392], [9.469, 5.156, 9.636], [1.843, 8.073, 8.207], [3.144, 2.26, 6.254], [9.459, 5.995, 11.811], [1.388, 6.0, 6.208], [6.325, 2.253, 10.338], [4.971, 0.527, 5.501], [3.009, 9.508, 11.893], [1.742, 9.541, 5.309], [6.502, 3.44, 12.664], [8.966, 5.626, 8.202], [8.633, 7.037, 12.708], [5.382, 4.611, 12.438], [0.643, 9.047, 7.666], [0.4, 2.81, 6.429], [0.838, 2.624, 9.232], [2.182, 4.626, 5.97], [4.016, 7.347, 10.531], [5.239, 4.473, 19.023], [7.006, 9.18, 5.256], [5.868, 2.868, 5.945], [1.496, 6.551, 7.739], [10.315, 5.756, 5.91], [2.749, 8.169, 11.105], [6.366, 7.764, 9.341], [8.16, 8.385, 6.089], [6.92, 9.843, 11.362], [6.449, 0.674, 12.236], [10.125, 0.452, 6.038], [8.85, 5.644, 6.579], [1.895, 2.401, 10.499], [0.329, 9.528, 6.128], [1.866, 8.336, 9.766], [4.987, 1.571, 8.005], [8.6, 2.149, 12.076], [1.968, 7.211, 12.222], [9.874, 1.693, 7.01], [10.139, 8.968, 13.705], [5.991, 8.557, 11.716], [2.157, 7.042, 5.231], [5.817, 5.781, 11.336], [5.606, 7.302, 10.709], [2.201, 4.917, 11.029], [8.43, 9.502, 11.771], [5.635, 9.435, 7.421], [4.702, 1.822, 6.412], [6.578, 3.609, 8.307], [3.113, 8.473, 7.283], [1.731, 5.611, 12.434], [7.497, 8.786, 14.212], [1.97, 3.516, 8.318], [3.077, 3.584, 10.754], [10.328, 1.296, 8.495], [8.047, 4.34, 6.115], [5.473, 2.726, 9.074], [7.188, 3.207, 6.837], [5.518, 9.542, 5.807], [3.534, 2.784, 20.963], [10.533, 1.314, 22.356], [1.961, 8.061, 17.314], [7.03, 2.783, 20.968], [5.279, 5.271, 22.733], [5.285, 7.712, 22.784], [4.027, 1.941, 17.95], [5.286, 10.52, 22.729], [9.08, 1.078, 17.97], [5.316, 9.628, 19.118], [0.378, 9.158, 16.922], [3.291, 10.775, 18.653], [2.386, 7.485, 15.427], [10.53, 4.912, 18.537], [10.531, 5.311, 20.776], [10.528, 8.035, 20.971], [10.539, 10.562, 20.772], [5.1, 7.465, 15.54], [1.786, 10.518, 22.727], [5.234, 8.364, 17.363], [3.531, 5.312, 20.778], [3.337, 5.354, 18.678], [10.532, 2.786, 20.97], [8.572, 2.784, 17.046], [3.779, 7.226, 18.262], [3.532, 8.033, 20.973], [8.78, 5.271, 22.732], [8.74, 9.363, 19.159], [7.036, 8.031, 20.965], [9.312, 2.822, 13.862], [7.373, 5.506, 18.687], [8.808, 4.568, 14.516], [1.786, 2.459, 22.78], [3.534, 1.313, 22.354], [5.373, 3.231, 17.252], [8.778, 7.715, 22.791], [9.111, 6.252, 18.148], [0.551, 2.058, 14.276], [8.739, 3.888, 19.131], [3.538, 10.557, 20.773], [7.032, 6.565, 22.36], [8.78, 3.901, 21.258], [6.597, 7.012, 17.739], [3.481, 9.537, 17.085], [7.15, 4.395, 16.97], [5.103, 2.71, 15.441], [7.031, 1.316, 22.359], [8.781, 9.151, 21.256], [3.365, 0.686, 14.824], [1.779, 5.267, 22.732], [8.786, 10.524, 22.724], [1.476, 6.228, 17.96], [3.733, 6.041, 15.102], [1.781, 9.148, 21.256], [1.798, 9.223, 19.162], [1.544, 1.071, 18.028], [3.743, 4.761, 16.696], [5.28, 2.464, 22.786], [5.281, 3.903, 21.258], [5.285, 9.149, 21.257], [1.776, 7.71, 22.786], [7.032, 10.561, 20.775], [10.527, 6.563, 22.361], [7.226, 10.598, 18.59], [1.857, 4.049, 19.176], [1.783, 3.901, 21.256], [3.529, 6.563, 22.363], [2.49, 5.142, 13.779], [8.78, 2.464, 22.785], [7.033, 5.309, 20.777], [10.529, 10.288, 18.496], [6.776, 1.97, 17.938], [5.27, 5.414, 13.844], [6.563, 9.844, 16.864], [5.775, 11.023, 14.789], [1.818, 9.641, 13.948], [7.472, 6.41, 15.16], [10.39, 3.636, 17.003], [8.208, 1.932, 15.265], [2.246, 2.485, 15.886], [8.483, 4.956, 10.967], [4.092, 3.649, 12.047]]}, "run_times": ["melt and quench of 2 cells with the learned potential PET-MAD, 64 runs (154 atoms): 1,925 to 4,629 s each on 4 vCPUs (AMD EPYC, Intel Xeon).", "r²SCAN relaxation, 128 runs (154 atoms): 229 to 1,231 s each on 16 vCPUs (AMD EPYC, Intel Xeon).", "HSE06 single point, 4 runs (154 atoms): 626 to 1,275 s each on 16 vCPUs (AMD EPYC)."]}